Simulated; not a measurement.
{"formula": "KNbO3", "space_group": "Amm2", "property": "Seebeck coefficient against doping and temperature", "of": {"carriers": "holes"}, "method": {"name": "Boltzmann equation at a constant relaxation time, on r²SCAN's bands with spin–orbit coupling", "program": "The DFT code and BoltzTraP2 26.3.1", "known_error": "In our only tests with gaps over 1 eV in r²SCAN, on three oxides and TiCoSb, whose gaps reach 2.2 eV, it fell short of all 14 measured coefficients, typically by a third."}, "notes": ["BoltzTraP2 interpolated the bands from 392 k-points that symmetry leaves distinct, and misses further points near the edges by about 1 meV.", "Each mass is that of one parabolic band with as many holes and the same conductivity or Seebeck coefficient.", "The values without an axis are for grains of all orientations side by side.", "While one sign of carrier conducts, the coefficient depends on how the relaxation time changes with energy, and not on its length. The second set of values has scattering in proportion to the density of states, which in doped crystals missed measurements by more, nearly always falling short, and sometimes had the wrong sign.", "Doping only moves the Fermi level in the static crystal's bands, which is crude at 10²¹ per cm³. Phonon drag and polarons are left out, and whether the crystal can be so doped or so heated isn't calculated.", "The remaining notes are on the crystal's structure and ground state.", "The gap in r²SCAN is typically 20 to 30% too narrow, by our tests."], "caution": "Some of these results are doubtful; see the notes after them.", "values": {"net_doping_per_cm3": [1e+18, 1e+19, 1e+20, 1e+21], "seebeck_coefficient_microvolt_per_K": {"300 K": [716, 518, 321, 134], "600 K": [791, 592, 394, 200], "900 K": [835, 637, 439, 243]}, "seebeck_coefficient_with_scattering_by_density_of_states_microvolt_per_K": {"300 K": [649, 452, 267, 116], "600 K": [754, 556, 360, 172], "900 K": [804, 605, 408, 215]}, "seebeck_coefficient_by_axis_microvolt_per_K": {"a": {"300 K": [711, 513, 317, 130], "600 K": [781, 583, 385, 189], "900 K": [821, 623, 425, 229]}, "b": {"300 K": [719, 521, 325, 138], "600 K": [800, 602, 404, 212], "900 K": [848, 650, 452, 256]}, "c": {"300 K": [721, 523, 326, 136], "600 K": [798, 600, 402, 208], "900 K": [844, 646, 448, 252]}}, "conductivity_over_relaxation_time_1e18_per_ohm_m_s": {"300 K": [0.015, 0.15, 1.5, 15], "600 K": [0.015, 0.14, 1.4, 14], "900 K": [0.014, 0.14, 1.4, 14]}, "conductivity_over_relaxation_time_by_axis_1e18_per_ohm_m_s": {"a": {"300 K": [0.022, 0.22, 2.2, 21], "600 K": [0.02, 0.2, 2.0, 20], "900 K": [0.019, 0.19, 1.9, 18]}, "b": {"300 K": [0.011, 0.11, 1.1, 11], "600 K": [0.011, 0.11, 1.1, 11], "900 K": [0.011, 0.11, 1.1, 11]}, "c": {"300 K": [0.012, 0.12, 1.2, 12], "600 K": [0.012, 0.12, 1.2, 12], "900 K": [0.012, 0.12, 1.2, 12]}}, "fermi_level_below_the_valence_band_top_eV": {"300 K": [-0.14, -0.08, -0.02, 0.06], "600 K": [-0.34, -0.22, -0.1, 0.03], "900 K": [-0.56, -0.38, -0.2, -0.01]}, "conductivity_mass_in_electron_masses": {"300 K": [1.9, 1.9, 1.9, 1.9], "600 K": [1.9, 1.9, 1.9, 2.0], "900 K": [2.0, 2.0, 2.0, 2.0]}, "seebeck_mass_in_electron_masses": {"300 K": [5.6, 5.6, 5.6, 5.2], "600 K": [5.0, 5.0, 5.0, 4.8], "900 K": [4.7, 4.7, 4.7, 4.6]}, "highest_power_factor_over_relaxation_time_1e10_W_per_m_K2_s": {"300 K": 27, "600 K": 58, "900 K": 82}, "doping_at_that_power_factor_per_cm3": {"300 K": 7e+20, "600 K": 1e+21, "900 K": 1e+21}, "seebeck_coefficient_at_that_power_factor_microvolt_per_K": {"300 K": 160, "600 K": 200, "900 K": 243}, "gap_of_these_bands_eV": 2.49}, "structure": {"cell": {"a": 3.966, "b": 5.716, "c": 5.742}, "sites": [["K", "2a", 0, 0, 0], ["Nb", "2b", 0.5, 0, 0.4854], ["O", "2a", 0, 0, 0.5226], ["O", "4e", 0.5, 0.2463, 0.2703]], "relaxed_in": "r²SCAN", "starting_structure": "a measured one from the Crystallography Open Database"}, "ground_state": {"method": "r²SCAN", "program": "dft", "energy_above_hull_meV_per_atom": 0, "magnetic_order": "none"}, "notes_on_the_results": {"notes": ["The bands have a gap of 2.49 eV, against a gap of 2.50 eV without spin–orbit coupling.", "Within 0.3 eV of their top, the valence bands have maxima at the zone-boundary point k = (0.5, 0, 1) (one valley), at the zone-boundary point k = (0.5, 0, 1) (one valley, 0.03 eV lower) and at the zone-boundary point k = (0.5, 0, 1) (one valley, 0.16 eV lower). Here k is in the reciprocal axes of the conventional cell. Valleys with a barrier of under 15 meV between them count as one.", "The highest power factor is sought among the dopings of 10¹⁷ to 10²¹ per cm³ that give the coefficient the carriers' own sign, and leave the Fermi level within 0.5 eV of the gap. At 600 and 900 K it is still rising at one of those limits."]}, "run_times": {"this_property": ["r²SCAN+SOC single point with band energies, 2 runs (5 atoms, 128 k-points): 8 s (bands at 111 k-points) and 14 s (bands at 279 k-points) on 16 vCPUs (AMD EPYC).", "r²SCAN+SOC single point with band energies (5 atoms, 128 k-points, bands at 42 k-points): 12 s on 4 vCPUs (AMD EPYC).", "BoltzTraP2, band interpolation and Boltzmann transport (5 atoms, 12 bands, 392 irreducible k-points): 15 s on 4 vCPUs (AMD EPYC).", "BoltzTraP2, band interpolation and search for valleys (5 atoms, 12 bands, 392 irreducible k-points): 8 s on 4 vCPUs (AMD EPYC).", "Together these used 8.2 vCPU-minutes."]}}